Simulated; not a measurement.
{"film": "amorphous In–Ga–Zn oxide (In:Ga:Zn = 5:1:6)", "defect": "one added H", "method": "Plane-wave PAW DFT in VASP 6.6.1, with the potentials In_d, Ga_d_GW, Zn, O and H, at 450 eV, in a periodic amorphous cell of about 72 metal atoms, made self-consistent at the one k-point (¼, ¼, ¼). Each run begins with a rough one in PBEsol, which in a charged cell gives a BRMIX warning, as it starts from neutral atoms. Every run is a single point at a structure that r²SCAN relaxed in our DFT code, in a cell that a learned potential had quenched. A defect's structure is a minimum from a search about one site. It needn't be the lowest there, nor its charge the stable one. The cell has one defect for about 100 O, and a uniform background cancels any charge. Its O are matched to the perfect film's by the least movement, which also names any vacant site, and a distance from the defect is from the nearest of that site and its H. r²SCAN and LAK are meta-GGAs, and HSE06 is a screened hybrid. A quadrupole coupling, as NMR sees it, is C_Q = eQV_zz/h, where V_zz is the largest principal value in size of the electric field gradient at the nucleus, with the atoms at rest and no spin. η is that tensor's asymmetry, from 0 to 1, and near 1 the sign of C_Q means little. Q is 2.85783 for ²H, −25.58 for ¹⁷O, 772 for ¹¹⁵In, 107 for ⁷¹Ga and 122 for ⁶⁷Zn, in mb (Pyykkö, Mol. Phys. 116, 1328, 2018), the last good to 8%. The cores are frozen, so their polarisation is left out. The atoms described are any H, any hydroxyl's O, the nearest metal to any H on metal and, where electrons are trapped, the nearby metal or pair of metals whose spheres gain most s electrons in r²SCAN. Beside an H, those must also match the metals that hold the electrons in our DFT code. If that leaves no O or no metal, the most changed one is added, which is that within 4 Å whose 1s level the defect moves most, up or down. In, Ga and Zn count as bonded to O within 2.65, 2.35 and 2.5 Å, and to H within 2.45, 2.2 and 2.25, and H to O within 1.3.", "film's_making": "The film is modelled by 7 cubic, periodic and stoichiometric cells of 162 atoms, with no surface and no hydrogen of their own. A learned potential cooled each from a melt, at 10 K/ps from 1,900 to 700 K, at no pressure. 1 more of this film's cells was dropped for beginning to crystallise. r²SCAN relaxed the cells to zero pressure, though a cube keeps a shear stress of about 1 GPa, and aged them: it put a vacancy (neutral, and +2) or a proton at each O, or a hydride beside each metal atom, relaxed, undid that and relaxed again, and kept any form that was over 0.04 eV lower with no O–O or metal–metal bond. A wider search can still find lower ones. A sputtered or ALD film isn't made so, and its structure may differ.", "known_errors": "Against PySCF's r²SCAN with all electrons in 11 small molecules, the gradients at In, Ga and Zn were on average 10 to 12% too small with the usual potentials, and 2 to 4% with semicore ones, which free the next s and p shells. With either they were about 4% too small at O, and 3% too large at H. In four cells of amorphous InGaZnO₄, semicore potentials raised In's by 10%, Ga's by 9% and Zn's by 4%. No value here is corrected for that. In five defects' cells with the usual potentials, a cutoff of 600 eV or four k-points moved an element's in r²SCAN by under 1% on average. No larger cell was tried, and no second code has repeated a film.", "lab_check": "Against seven measured couplings of Zn, Ga and O in crystalline oxides and hydroxides, r²SCAN's median miss was 20%, which misses our bar of 15%, LAK's 20% and HSE06's 18%. r²SCAN's were 20 to 26% too small at three Ga, 43% at the one Zn, and up to 17% too large at three O. With semicore potentials, which we tried afterwards, its median miss was 18%. We found none at In or H, or in a film.", "series": "Quadrupole couplings: added H atoms in amorphous In–Ga–Zn oxide (In:Ga:Zn = 5:1:6)", "cell": {"name": "cell 4, site 115", "atoms_with_no_defect": "In30 Ga6 Zn36 O90", "side_Å": 12.75, "film's_density_g/cm³": 6.14}, "charge": "−1", "hydrogen_is": "H on metal", "atoms_within_4_Å_of_the_defect_or_described_below,_by_their_numbers_in_this_cell,_xyz_in_Å": "H 162: 0.00 0.00 0.00; Zn 67: -0.75 -0.99 -1.04; In 12: 1.28 1.58 0.19; O 158: 2.41 0.14 1.23; O 79: 0.63 2.07 -1.83; O 115: -0.06 -0.20 -2.87; O 142: -2.46 -0.23 -1.54; O 127: -0.14 2.57 1.41; Zn 65: -1.27 1.32 -2.37; Ga 32: 1.67 0.38 -2.55; O 91: -0.49 -2.84 -1.29; Zn 57: -3.12 0.85 -0.10; O 82: 1.91 -2.49 0.87; In 26: 1.59 -1.36 2.52; In 14: 3.12 -1.21 -0.29; O 101: 2.97 0.96 -1.27; O 138: -1.64 -2.35 1.84; O 84: -2.12 2.50 -0.93; O 124: 2.27 -1.45 -2.25; Ga 30: -1.49 3.38 0.52; O 97: 0.77 0.23 3.65; Zn 39: -1.15 -3.60 0.37; O 131: -3.19 0.77 1.92; Zn 41: -0.11 1.98 3.27", "about_this_form": ["This form came from a search for H on metal, which usually isn't the lowest at this charge: in r²SCAN a hydroxyl beside a metal–metal bond is often lower."], "nuclei": [{"nucleus": "²H of atom 162", "is": "an H on metal", "neighbours_(and_how_many_O_each_metal_has)": "Zn at 1.62 Å (3 O), In at 2.04 Å (5 O); nearest O at 2.71 and 2.83 Å", "C_Q_MHz": {"r²SCAN": 0.069, "LAK": 0.071, "HSE06": 0.071}, "η": {"r²SCAN": 0.14, "LAK": 0.14, "HSE06": 0.14}}, {"nucleus": "¹⁷O of atom 138", "is": "the most changed O within 4 Å", "neighbours_(and_how_many_O_each_metal_has)": "Zn at 1.98 Å (4 O), Zn at 2.00 Å (4 O), In at 2.04 Å (4 O)", "from_the_defect_Å": 3.4, "in_the_perfect_film": "Zn at 2.07 Å (4 O), Zn at 2.10 Å (4 O), In at 2.11 Å (4 O), In at 2.24 Å (5 O)", "moved_from_there_Å": 0.25, "in_the_perfect_film_in_r²SCAN": {"C_Q_MHz": -3.83, "η": 0.68}, "C_Q_MHz": {"r²SCAN": -5.5, "LAK": -5.09, "HSE06": -5.81}, "η": {"r²SCAN": 0.67, "LAK": 0.64, "HSE06": 0.67}}, {"nucleus": "⁶⁷Zn of atom 67", "is": "the nearest metal to an H on metal", "neighbours": "O at 1.88, 1.94 and 2.11 Å; H at 1.62 Å; nearest metal Zn at 2.72 Å", "from_the_defect_Å": 1.62, "in_the_perfect_film": "O at 1.90, 1.93, 1.93 and 2.11 Å; nearest metal Zn at 2.75 Å", "moved_from_there_Å": 0.04, "in_the_perfect_film_in_r²SCAN": {"C_Q_MHz": 28.8, "η": 0.29}, "C_Q_MHz": {"r²SCAN": 29.3, "LAK": 29.7, "HSE06": 30.1}, "η": {"r²SCAN": 0.54, "LAK": 0.53, "HSE06": 0.54}}], "other_atoms_within_4_Å": {"columns": "the atom (and its neighbours), its distance from the defect in Å, C_Q in MHz in the perfect film in r²SCAN, the same here in r²SCAN, LAK and HSE06, and η here in r²SCAN", "rows": ["In 12 (5 O and 1 H, was 5 O) 2.04 229 -87 -86 -93 0.82", "O 158 (In3, was In2Zn) 2.71 4.95 2.83 2.63 2.99 0.65", "O 79 (In2GaZn) 2.83 -2.61 -2.98 -2.78 -3.18 0.43", "O 115 (InGaZn2) 2.87 2.89 2.83 2.70 2.95 0.47", "O 142 (Zn4) 2.91 -1.99 -2.09 -1.94 -2.14 0.53", "O 127 (InGaZn) 2.94 4.19 4.82 4.46 5.05 0.56", "Zn 65 (5 O) 3.00 -12.4 -12.7 -12.9 -12.8 0.32", "Ga 32 (5 O) 3.08 10.3 -14.0 -14.2 -14.5 0.94", "O 91 (InZn3) 3.16 1.90 2.31 2.11 2.44 0.20", "Zn 57 (4 O) 3.23 -21.8 -22.5 -22.8 -23.6 0.54", "O 82 (In2Zn) 3.26 5.15 3.78 3.40 4.05 0.42", "In 26 (5 O) 3.27 193 344 339 367 0.72", "In 14 (6 O, was 5 O) 3.36 114 143 142 151 0.64", "O 101 (In4Ga, was In3Ga) 3.37 -2.19 3.10 2.95 3.21 0.66", "O 84 (GaZn3) 3.40 4.07 4.09 3.88 4.20 0.49", "O 124 (In2GaZn) 3.51 0.87 1.25 1.12 1.40 0.41", "Ga 30 (4 O) 3.73 22.2 22.4 22.5 23.4 0.38", "O 97 (InZn3) 3.74 -2.45 -2.81 -2.61 -2.94 0.58", "Zn 39 (4 O) 3.80 18.9 -12.5 -12.8 -13.1 0.56", "O 131 (InZn2) 3.80 -4.01 -3.35 -3.08 -3.61 0.86", "Zn 41 (4 O) 3.82 -13.7 -12.1 12.4 -12.7 0.98"]}, "run_times": ["r²SCAN ground state, with core levels and field gradients, in VASP, 2 runs (162 to 163 atoms): 558 to 976 s each on 16 vCPUs (AMD EPYC).", "LAK ground state, with core levels and field gradients, in VASP (163 atoms): 1,294 s on 16 vCPUs (Intel Xeon).", "HSE06 ground state, with core levels and field gradients, in VASP (163 atoms): 2,493 s on 16 vCPUs (Intel Xeon)."]}